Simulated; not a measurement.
{"formula": "Ca4GeBi", "space_group": "C2/c", "property": "electric field gradients and quadrupole couplings", "method": {"name": "r²SCAN", "program": "dft", "known_error": "In our tests on 74 crystals, none a known magnet or with a U, 83 quadrupole couplings lay typically 10% from the measured ones, but small ones can be far off, and in four salts with nearly degenerate d orbitals Fe's Mössbauer splittings were mostly 1.6 to 3 times too large."}, "notes": ["The gradients are for atoms at rest. Vzz is the tensor's principal value of largest size. A coupling is the size of eQVzz/h, for the isotope's tabulated quadrupole moment Q (Stone, IAEA, INDC(NDS)-0833, 2021, and for Bi arXiv:2503.19488). A site's number counts its element's sites in the structure's order. The gradients are calculated with harder PAW data than usual, which can change the gradients at elements other than Bi by about a tenth.", "Spin–orbit coupling is left out, which can move the gradients at and beside Bi. In our tests it moved some heavy elements' by next to nothing, and Bi's in Bi₂Se₃ by over half.", "The gradients are those of the magnetic state, whose order, uneven filling of the orbitals or slight distortion can give a site a gradient or an asymmetry that the structure's symmetry forbids. Where it makes a site's atoms differ, the largest is given. An NQR line leaves out the hyperfine field of that order, which would split it."], "caution": "Some of these results are doubtful; see the notes after them.", "structure": {"cell": {"a": 9.634, "b": 13.833, "c": 6.85, "beta": 121.75}, "sites": [["Ca", "8f", 0.1146, 0.1733, 0.0937], ["Ca", "8f", 0.2107, 0.4363, 0.2897], ["Ge", "4e", 0, 0.9988, 0.25], ["Bi", "4e", 0, 0.6362, 0.25]], "relaxed_in": "r²SCAN", "starting_structure": "a calculated one from the Alexandria database"}, "values": {"sites": {"Ca1": {"Vzz_1e21_V_per_m2": 1.61, "asymmetry": 0.79, "isotope": "43Ca", "quadrupole_coupling_size_MHz": 1.59, "highest_NQR_line_MHz": 0.318}, "Ca2": {"Vzz_1e21_V_per_m2": -2.45, "asymmetry": 0.68, "isotope": "43Ca", "quadrupole_coupling_size_MHz": 2.41, "highest_NQR_line_MHz": 0.492}, "Ge": {"Vzz_1e21_V_per_m2": 12.4, "asymmetry": 0.22, "isotope": "73Ge", "quadrupole_coupling_size_MHz": 58.9, "highest_NQR_line_MHz": 9.78}, "Bi": {"Vzz_1e21_V_per_m2": 19.0, "asymmetry": 0.53, "Vzz_axis": "at 55° to its shortest bond (to Ca)", "isotope": "209Bi", "quadrupole_coupling_size_MHz": 194, "highest_NQR_line_MHz": 31.5}}}, "ground_state": {"method": "r²SCAN", "program": "dft", "energy_above_hull_meV_per_atom": 98, "magnetic_order": "ferromagnetic"}, "notes_on_the_results": {"notes": ["By Löwdin's projections, Bi's p orbital along the axis of Vzz holds 1.38 electrons, and the two across it 1.43 each on average. These counts move charge from anions to cations, so they compare only between sites with like neighbours, and to about 0.03 electron. In our tests an imbalance of under 0.2 electron followed the gradient poorly.", "At Ca1, Ca2 and Ge, a coarser mesh of k-points may change the gradient by up to a quarter, or by 0.04 × 10²¹ V/m² where it is small.", "The remaining notes are on the crystal's structure and ground state.", "DFT often gives a metal weak moments that the real one lacks, so this one's may not be real."]}, "run_times": {"this_property": ["r²SCAN single point with electric field gradients, 2 runs (12 atoms, spin-polarised, 800 eV cutoff): 2.0 min (240 k-points) and 8.5 min (480 k-points) on 16 vCPUs (AMD EPYC).", "r²SCAN single point (12 atoms, 240 k-points, spin-polarised): 2.4 min on 16 vCPUs (Intel Xeon).", "Together these used 3.4 vCPU-hours."]}}